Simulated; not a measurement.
{"molecule": "ZnH(OtBu)", "what": "The cross section and rate for the ionisation of (tert-butoxo)hydridozinc by electrons, with its polarisability, in the gas", "formula": "C4H10OZn", "ligands": {"OtBu": "tert-butoxo"}, "about": "Each species is calculated as one molecule in vacuum, in its lowest form found. Molecules are chosen to fill series, and some have never been made.", "series": ["The ions of MH(OtBu), in the gas", "The ions of Zn(OtBu)X, in the gas", "The ions of ZnHX, in the gas", "The ions of ZnH₂₋ₙ(OtBu)ₙ, in the gas"], "method": {"structure": "The lowest form found of the neutral, a singlet, from starts that the learned potential OrbMol-v2 proposed. It was relaxed in ωB97X-D3(BJ), in PySCF.", "cross_section": "The binary-encounter-Bethe (BEB) model of Kim and Rudd (Phys. Rev. A 50, 3954), a formula with no fitted constant, on the binding and kinetic energies of Hartree–Fock orbitals from PySCF 2.15.1. Those are in def2-TZVP. The level with the largest share (97%) of the orbital that ωB97X-D3(BJ)'s ion lacks is moved to ωB97M-V's vertical ionisation energy, as is any that lies above that, and the others keep Hartree–Fock's energies, which are often too deep. The rates depend strongly on those levels, so they're rougher than the peak. It's the total over all the ions that a collision gives, but leaves out excitation followed by autoionisation. Orbitals of like energies are listed together. Atoms beyond Ne have that basis uncontracted, and SBKJC core potentials, after Huo and Kim (Chem. Phys. Lett. 319, 576). Ionisation from those cores is left out.", "on_G₀W₀'s_levels": "The same sum, on ωB97X-D3(BJ)'s orbitals in that basis, with their binding energies from PySCF's G₀W₀ (density-fitted, by analytic continuation), and with no level moved. Each estimates a band of the photoelectron spectrum, without spin–orbit coupling, though beyond about 20 eV a real band often breaks up into satellites. Levels that DFT puts deeper than 40 eV only keep DFT's energies, and are marked so. A level's make-up is Löwdin's, in the free atoms' orbitals.", "dipole_and_polarisability": "ωB97M-V without its VV10 term, in PySCF, with all electrons in x2c-TZVPPall and diffuse functions. The polarisability is the electronic part alone, from the dipole in small static fields."}, "checks_against_measurements": ["On 13 measured peak cross sections of main-group molecules (etchants, CO2 and halides of Si, Ga, Ge and Sn), BEB on Hartree–Fock's levels is off by a mean of 1.54 Å² (20.6%), and it misses the limits that were set beforehand (20% in values, 50% in their differences, and 85% of those with the right sign). Its mean signed error is -9.8%, and its largest is 3.71 Å². Its differences between related molecules are 38% off, and 10 of the 11 that are clearly not zero have the right sign. On those 13, BEB on G₀W₀'s levels is off by 22.7%, and misses the limits too. On 7 more (alcohols, oxides of nitrogen and C2H2), which are too few to judge, the two are off by 12.5% and 20.6%, or 16.1% and 19.5% with a rough value for SiMe4.", "The rates, and the cross sections away from the peak, aren't checked.", "On 240 measured photoelectron bands up to 20 eV, of 50 small closed-shell molecules with no metal (matched in order), G₀W₀ is off by a mean of 0.24 eV (1.6%) and at most 1.0 eV, which passes the limit of 3% that was set beforehand. On 58 measured first bands of closed shells, many with heavy atoms, G₀W₀ is off by a mean of 0.15 eV (1.3%) and at most 0.5 eV, which passes the limit of 3% that was set beforehand. Radicals' aren't checked.", "On 16 measured polarisabilities (of hydrides, halides, three metallocenes and OsO4), ωB97M-V is off by a mean of 0.31 Å³ (3.6%), which passes the limit of 6% that was set beforehand, as do its trends. It had no case like this one, so this counts as unchecked."], "vertical_ionisation_energy_eV": {"ωB97M-V": 9.32, "PBE0-D3(BJ)": 9.15, "r²SCAN-D4": 9.08, "B2GP-PLYP-D3(BJ)": 9.44, "CCSD(T)": 9.47}, "Hartree–Fock_orbitals_[binding_eV,kinetic_eV,electrons]": [[11.0, 56.4, 2, "moved to the ionisation energy"], [11.1, 50.1, 2], [12.2, 26.2, 2], [13.2, 37.9, 4], [13.8, 28.5, 2], [13.8, 44.2, 2], [14.9, 28.6, 2], [14.9, 32.2, 2], [16.5, 31.6, 4], [16.7, 42.1, 2], [19.8, 75.2, 2], [21.9, 297.9, 8], [22.0, 243.5, 2], [25.3, 35.0, 4], [28.4, 43.5, 2], [35.1, 67.5, 2], [106.4, 151.2, 6], [158.7, 79.2, 2], [305.5, 435.9, 8], [557.9, 794.5, 2]], "BEB_cross_section_Å²": {"10 eV": 0.0714, "12 eV": 0.365, "15 eV": 1.52, "20 eV": 4.66, "30 eV": 9.47, "50 eV": 13.8, "70 eV": 15.0, "100 eV": 14.9, "200 eV": 12.3, "500 eV": 7.61, "1000 eV": 4.75}, "its_peak": {"eV": 82, "Å²": 15.1}, "BEB_rate_coefficient_for_Maxwellian_electrons_m³_per_s": {"kT = 2 eV": {"value": 2.6e-16, "with_the_methods'_highest_and_lowest_ionisation_energies": [2.5e-16, 2.8e-16]}, "kT = 3 eV": {"value": 2.3e-15, "with_the_methods'_highest_and_lowest_ionisation_energies": [2.2e-15, 2.4e-15]}, "kT = 5 eV": {"value": 1.7e-14, "with_the_methods'_highest_and_lowest_ionisation_energies": [1.6e-14, 1.7e-14]}, "kT = 10 eV": {"value": 9.4e-14, "with_the_methods'_highest_and_lowest_ionisation_energies": [9.3e-14, 9.5e-14]}}, "on_G₀W₀'s_levels": {"G₀W₀_levels_[binding_eV,kinetic_eV,electrons,make-up]": [[9.6, 63.0, 2, "71% O 2p"], [10.0, 57.0, 2, "60% O 2p, 22% C 2p"], [11.9, 34.0, 2, "54% H 1s, 22% Zn 4s"], [12.3, 36.7, 4, "58% C 2p, 29% H 1s"], [13.0, 52.5, 2, "36% C 2p, 25% O 2p"], [13.1, 29.2, 2, "57% C 2p, 42% H 1s"], [14.0, 30.7, 2, "58% C 2p, 34% H 1s"], [14.0, 35.3, 2, "55% C 2p, 31% H 1s"], [15.3, 34.1, 2, "65% C 2p, 23% H 1s"], [15.4, 50.5, 2, "57% C 2p, 22% H 1s"], [15.4, 68.0, 2, "46% C 2p, 22% H 1s"], [17.2, 204.1, 2, "63% Zn 3d"], [17.3, 237.1, 2, "76% Zn 3d"], [17.5, 300.1, 6, "98% Zn 3d"], [18.6, 106.7, 2, "27% Zn 3d, 22% O 2p"], [22.4, 35.6, 4, "48% C 2s, 32% H 1s"], [24.6, 44.9, 2, "49% C 2s"], [29.6, 66.7, 2, "60% O 2s"], [90.8, 150.5, 6, "100% Zn 3p", "DFT's"], [138.0, 78.8, 2, "99% Zn 3s", "DFT's"], [279.6, 435.5, 8, "99% C 1s", "DFT's"], [521.8, 793.9, 2, "100% O 1s", "DFT's"]], "BEB_cross_section_Å²": {"10 eV": 0.0343, "12 eV": 0.414, "15 eV": 1.96, "20 eV": 5.46, "30 eV": 10.6, "50 eV": 15.2, "70 eV": 16.4, "100 eV": 16.3, "200 eV": 13.6, "500 eV": 8.46, "1000 eV": 5.3}, "its_peak": {"eV": 82, "Å²": 16.5}, "BEB_rate_coefficient_for_Maxwellian_electrons_m³_per_s": {"kT = 2 eV": 3.1e-16, "kT = 3 eV": 2.8e-15, "kT = 5 eV": 1.9e-14, "kT = 10 eV": 1.1e-13}, "agreement": "Its first level, at 9.62 eV, is 3% above ωB97M-V's vertical ionisation energy. Its peak is 9% above that on Hartree–Fock's levels, and its rate at kT = 3 eV is 20% above theirs."}, "in_ωB97M-V": {"dipole_moment_D": 1.0, "mean_polarisability_Å³": 11.9}, "atoms_in_ωB97X-D3(BJ)_Å": "Zn 0.000 0.000 0.000; H -0.267 -0.211 -1.478; C 0.853 0.227 4.011; C 0.767 -0.536 2.685; C -0.195 -1.723 2.820; C 2.159 -1.028 2.268; O 0.270 0.375 1.716; H -0.143 0.600 4.293; H 1.525 1.092 3.903; H 1.232 -0.416 4.821; H 0.134 -2.430 3.599; H -0.257 -2.280 1.867; H -1.203 -1.364 3.076; H 2.103 -1.584 1.314; H 2.598 -1.702 3.021; H 2.836 -0.171 2.128", "run_times": ["ωB97X-D3(BJ) relaxations of a neutral species, with its vibrations, and its single points in four functionals and with spin–orbit coupling, and its ions at that structure, its Hartree–Fock orbitals and its dipole in small fields, in PySCF (16 atoms): 426 s on 8 vCPUs (AMD EPYC).", "ωB97X-D3(BJ) single points of a neutral and its cation, with the neutral's Hartree–Fock orbitals and G0W0 levels, in PySCF (16 atoms): 127 s on 4 vCPUs (Intel Xeon)."]}